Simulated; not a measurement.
{"material": "amorphous Si₉₅Zr₅ oxynitride with 40% N", "nominal_atomic_percent": {"N": 25.0, "O": 37.5, "Si": 35.63, "Zr": 1.88}, "how_its_cells_were_made": "The learned potential PET-MAD-S 1.6 cooled 6 melts of about 104 atoms (starting temperature 3800 to 4100 K) at 84 to 90 K/ps, with its pressure corrected to DFT's, to 45% of their starting temperature, and then to 300 K in a few ps. VASP, in r²SCAN+rVV10 without spin, then relaxed each glass's atoms and volume at 0 K. Springs kept the hot anions from pairing. So fast a quench leaves more disorder than a real glass has, and the composition may really crystallise or unmix.", "cells": 6, "density": {"method": "The volume that VASP's r²SCAN+rVV10 gave after the learned potential's quench.", "known_error": "It was 4% from the measured density (root mean square) in 45 oxide glasses and dense films.", "caution": "Some of these results are doubtful; see the notes after them.", "g_per_cm3": 2.61, "notes_on_the_results": {"caution": ["In cells 2 and 6, 7.9% of the volume lies over 2.2 Å from any atom, where another cell of this glass has 2%. Such holes can put the density, the conductivity and the dielectric constants far under a dense film's."]}}, "thermal_conductivity": {"method": "Calculated by the harmonic theory of Allen and Feldman, in r²SCAN+rVV10 without spin, by our plane-wave PAW DFT code. That relaxed each cell's atoms again at its volume, to 0.003 eV/Å, and found its force constants by perturbation theory, at 500 eV and Γ. They were interpolated to 4×4×4 wavevectors, with the long-ranged forces of the Born charges. Those forces are left out in cell 2, where the filled and empty levels at that k-point, which may be a defect's, lie within 0.5 eV, and the levels there are smeared by 0.05 eV. A mode's diffusivity sums its couplings to the others by the heat flux, and we gave that sum's delta function a Gaussian's standard deviation of 1.5 to 1.6 meV, which is four spacings of the lower half of the modes. The modes have Bose–Einstein statistics, and the structure is frozen at every temperature. Anharmonicity, the long free paths of sound waves, any electrons' heat and a film's interfaces are left out.", "known_error": "It usually reads low, and it failed its check on films. For about 55 bulk oxide glasses at room temperature, it gave a median 0.8 of the measured value, and 0.65 to 1.1 for eight in ten. About a quarter of those were measured as diffusivities, which we multiplied by our own heat capacities. For 19 oxide and nitride films the median was 0.8 too, but that range was 0.5 to 1.6, and it predicted the changes between one laboratory's films no better than assuming none. In–Zn and In–Ga–Zn oxides read 0.45 to 0.75, and no oxide of Hf or Zr could be checked. Other temperatures are nearly unchecked, and the cold values can be much lower still, as Si₃N₄'s was at 100 K.", "numerical_tests": "In tests on three to fourteen oxide cells each, other k-points, a higher cutoff or HSE06 moved the value at 300 K by under 2%. Twice the atoms moved Al₂O₃'s by 2%, and SiO₂'s by −1 ± 8%. VASP's force constants, with our own sum, agreed within 3% in two cells.", "at_300_k_w_per_m_k": 0.925, "its_standard_error_over_the_cells": 0.05, "by_cell_at_300_k_w_per_m_k": {"1": 0.962, "2": 0.851, "3": 0.86, "4": 1.05, "5": 1.06, "6": 0.778}, "thermal_diffusivity_at_300_k_mm2_per_s": 0.518, "by_temperature_w_per_m_k": {"100 K": 0.402, "150 K": 0.597, "200 K": 0.739, "250 K": 0.845, "300 K": 0.925, "400 K": 1.04, "500 K": 1.1, "600 K": 1.15}}, "minimum_thermal_conductivity": {"method": "Cahill and Pohl's formula, for comparison, with the speeds of sound from Voigt's averages of VASP's r²SCAN+rVV10 elastic constants. For those a learned potential proposed how the ions follow a strain.", "known_error": "For about 75 oxides and nitrides, the value at 300 K was a median 1.0 times the measured one, and 0.7 to 1.6 for eight in ten. Such cells' Young's moduli average about a fifth under the measured ones, so the speeds are probably a tenth low.", "longitudinal_and_transverse_speeds_km_per_s": [7.26, 4.23], "at_300_k_w_per_m_k": 1.2, "at_high_temperature_w_per_m_k": 1.5}, "thermodynamics": {"method": "Our harmonic sums over the same r²SCAN+rVV10 modes of our DFT code, at constant volume.", "known_error": "They weren't checked against measurements. They leave out anharmonicity, expansion, the glass transition and the configurational entropy.", "heat_capacity_j_per_g_k": {"100 K": 0.21, "150 K": 0.355, "200 K": 0.482, "250 K": 0.591, "300 K": 0.683, "400 K": 0.823, "500 K": 0.916, "600 K": 0.98}, "vibrational_entropy_at_300_k_j_per_k_and_mole_of_atoms": 12.4, "zero_point_energy_mev_per_atom": 106.0}, "vibrations": {"method": "Our sums over the same harmonic r²SCAN+rVV10 modes and Allen–Feldman diffusivities of our DFT code, with the cells pooled. A participation ratio is 1 where all atoms share a mode's energy equally.", "known_error": "They weren't checked against measurements. In four cells of various glasses, VASP's wavenumbers agreed within about 5 cm⁻¹ (root mean square). So small a cell describes the lowest band poorly, and overstates a localised mode's participation ratio.", "columns": ["per cent of the modes", "their mean diffusivity in mm²/s", "per cent of the conductivity at 300 K", "their mean participation ratio at Γ", "per cent of the infrared intensity at Γ, by the Born charges of cells 1, 3, 4, 5 and 6"], "by_wavenumber_per_cm": {"0 to 100": [3.2, 1.16, 12.1, 0.35, 0.1], "100 to 200": [10.4, 0.746, 24.6, 0.43, 0.4], "200 to 300": [12.2, 0.609, 22.0, 0.46, 1.4], "300 to 400": [13.2, 0.505, 17.6, 0.49, 3.9], "400 to 500": [11.4, 0.39, 10.3, 0.46, 6.9], "500 to 600": [7.1, 0.311, 4.3, 0.36, 5.0], "600 to 700": [6.5, 0.299, 3.1, 0.34, 4.7], "700 to 800": [8.3, 0.241, 2.5, 0.31, 10.6], "800 to 900": [7.3, 0.188, 1.4, 0.24, 16.0], "900 to 1000": [6.1, 0.16, 0.7, 0.15, 22.0], "1000 to 1100": [7.3, 0.23, 0.9, 0.19, 18.0], "1100 to 1200": [5.2, 0.226, 0.5, 0.14, 8.1], "1200 to 1300": [1.6, 0.118, 0.1, 0.04, 2.4], "1300 to 1400": [0.2, 0.045, 0.0, 0.02, 0.6]}}, "dielectric_response": {"method": "Perturbation theory in r²SCAN+rVV10 by our DFT code, on a shifted 2×2×2 mesh, with the ions' part from the harmonic modes at Γ. One soft mode can dominate that part in a cell, so these are medians over cells 1, 3, 4, 5 and 6.", "known_error": "These weren't themselves checked against measurements. In 356 oxide cells both constants were a median 2% above those of a method in VASP, whose static constant erred by about 25% against measured oxides. That one was 1.6 to 1.8 times too high for five of nine films with much La or Zr, and only 0.4 to 0.6 of the four highest measured constants, those of Nb₂O₅, SrTa₂O₆, LaLuO₃ and a bismuth borate.", "electronic_dielectric_constant": 2.98, "static_dielectric_constant": 6.05, "mean_born_charges_e": {"N": -2.17, "O": -1.82, "Si": 3.24, "Zr": 4.16}}, "run_times": ["r²SCAN+rVV10 relaxation, perturbation theory with a field and Allen–Feldman sums in our DFT code, 5 runs (104 atoms): 400 to 481 s each on 16 vCPUs (AMD EPYC).", "r²SCAN+rVV10 relaxation, perturbation theory and Allen–Feldman sums in our DFT code (104 atoms): 587 s on 16 vCPUs (AMD EPYC)."]}